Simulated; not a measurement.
{"material": "Bi(0001) on CaMoO₄(112) (scheelite structure)", "family": "metal films on oxides and halides", "design": {"metal": "Bi(0001)", "substrate": "CaMoO4(112)"}, "interface": "Bi(0001) on CaMoO₄(112) (scheelite structure)", "metal_structure": "α-arsenic", "model": "A clean film on a clean face, at 0 K. It is strained to a common cell with at least six of its atoms to a layer, and never to a smaller one or a multiple of that, even where the two lattices match, so it usually meets the face at many different sites. The work of adhesion is the work to part them, or twice the metal's surface energy if that is less. The contact angle follows from it by the Young–Dupré equation.", "method": "r²SCAN+rVV10 with PAW at 450 eV, in the DFT code. The learned potential PET-MAD searched for the face's reconstruction and the film's placing, and DFT relaxed the lowest that it found, with the ceramic's lower half held and the film's outer layers rigid. There is no dipole correction. Each material's crystal and surface energy, and an insulator's band edges, were calculated once beforehand, and aren't among this design's timed runs.", "check_against_measurements": {"summary": "The work of adhesion was compared with published wetting, mostly read at second hand (Harding 1970, Ogino 1973, Li 1992, Gladkikh 2015, and others). Nearly all is of liquid drops, whose works were divided by 0.78, the median ratio of the liquids' measured tensions to the calculated surface energies. On 46 pairs, changes were 0.73 J/m² off, against 0.84 for predicting none, but changes of substrate alone were no better than predicting none, and Fe, Co and Ni on silica came out about 1 J/m² too low. So the least change is supported only for a change of metal. A single contact angle, fitted to all pairs, does better, at 0.60. Pairs that reacted in the laboratory were left out, though some are allowed here, such as Ti on MgO. The angle was not scored, and the height and the barrier are unchecked. Three pairs that were found later, on Y₂O₃ and BaTiO₃, were missed by 0.4 to 0.6 J/m², and leave those figures nearly as they are. Only 16 of the listed crystals were compared, so the rest are unchecked, as are films of Sb, Bi and compounds.", "properties": {"work of adhesion": {"bar": "missed, with an error in a change of 0.73 J/m² where at most 0.45 was allowed, and 73% of signs right where 80% were needed", "least_change_taken_as_resolved": "0.8 J/m²"}}, "failed": {"a work of adhesion's change between two substrates": "an error in a change of 0.68 J/m², against a bar of 0.45 and 0.60 for predicting no change"}}, "known_limit": "The work to part is the strained film's, while the metal's surface energy is the unstrained one. The contact angle, the cap on the work of adhesion and any interface energy therefore mix the two, and may be biased where the strain changes the film's area by over 5%, as it does in this cell. The size of that bias wasn't calculated.", "warnings": ["A barrier below about 1 eV may be no barrier at all, since r²SCAN's Fermi level stops near its own conduction edge, which lies up to 0.8 eV below HSE06's.", "There is no Hubbard U, and no spin unless the metal is a magnet, so electrons that pass to the oxide's cations are poorly described.", "There is no spin–orbit coupling, which weakens the bonds of metallic bismuth, and lowers the conduction edge of a compound of lead or bismuth."], "work_of_adhesion_J_per_m2": 0.32, "work_to_part_J_per_m2": 0.32, "work_to_part_before_sides_relax_J_per_m2": 0.35, "work_to_part_by_PET_MAD_J_per_m2": 0.19, "given_back_as_sides_relax_J_per_m2": {"film": 0.01, "ceramic": 0.01}, "contact_angle_degrees": 88, "metal_surface_energy_J_per_m2": 0.31, "ceramic_surface_energy_mean_of_both_faces_J_per_m2": 0.8, "first_layer_above_highest_ceramic_atom_angstrom": 1.99, "first_layer_to_nearest_ceramic_atom": {"Bi–O": {"least_angstrom": 2.85, "mean_angstrom": 3.2, "film_atoms": 6, "film_atoms_near_the_least": 3, "near_means_within_angstrom": 0.35}, "Bi–Ca": {"least_angstrom": 3.69, "mean_angstrom": 4.35, "film_atoms": 6, "film_atoms_near_the_least": 1, "near_means_within_angstrom": 0.35}, "Bi–Mo": {"least_angstrom": 3.78, "mean_angstrom": 4.33, "film_atoms": 6, "film_atoms_near_the_least": 1, "near_means_within_angstrom": 0.35}}, "in_the_top_angstrom_of_a_cell_of_the_bare_face": "2 O", "area_angstrom2": 99.2, "film_principal_strains": [-0.0054, -0.0604], "angle_as_laid_between_film_shortest_in_plane_bond_and_face_shortest_repeat_degrees": 0.0, "k_mesh": [4, 2, 1], "electron_barrier_with_HSE06_edges_eV": 0.6, "ceramic_HSE06_gap_on_its_mesh_eV": 4.86, "barrier_range_over_the_middle_atoms_eV": 0.53, "barrier_definition": "The bulk's HSE06 conduction edge, lined up on the electrostatic potential at the slab's middle atoms, less the slab's r²SCAN+rVV10 Fermi level. The range is the span of those atoms' line-ups. That span is between single sites of a thin, relaxed slab, and isn't the mean's error. In 173 test designs the innermost atoms alone moved the mean by at most about 0.25 eV.", "bulk_HSE06_and_r2SCAN_edges_seconds_on_16_CPUs": 61, "crystals": ["CaMoO₄ is indexed in I41/a, with a = 5.202 Å, c = 11.306 Å, as DFT relaxed it. It started from the Crystallography Open Database's entry 1570754, which PET-MAD relaxed first.", "Bi is indexed in R-3m, with a = 4.521 Å, c = 12.034 Å, as DFT relaxed it. It started from the Crystallography Open Database's entry 9009658, which PET-MAD relaxed first."], "structure_relaxed_by_PET_MAD": {"cell_angstrom": [[-7.357, 0.0, 0.0], [0.0, -13.488, 0.0], [0.0, 0.0, 32.911]], "elements": ["O", "O", "O", "O", "O", "O", "O", "O", "Ca", "Ca", "Ca", "Ca", "Mo", "Mo", "Mo", "Mo", "O", "O", "O", "O", "O", "O", "O", "O", "O", "O", "O", "O", "O", "O", "O", "O", "Ca", "Ca", "Ca", "Ca", "Mo", "Mo", "Mo", "Mo", "O", "O", "O", "O", "O", "O", "O", "O", "O", "O", "O", "O", "O", "O", "O", "O", "Ca", "Ca", "Ca", "Ca", "Mo", "Mo", "Mo", "Mo", "O", "O", "O", "O", "O", "O", "O", "O", "Bi", "Bi", "Bi", "Bi", "Bi", "Bi", "Bi", "Bi", "Bi", "Bi", "Bi", "Bi", "Bi", "Bi", "Bi", "Bi", "Bi", "Bi", "Bi", "Bi", "Bi", "Bi", "Bi", "Bi", "Bi", "Bi", "Bi", "Bi", "Bi", "Bi", "Bi", "Bi", "Bi", "Bi", "Bi", "Bi"], "positions_angstrom": [[-1.695, -0.825, 5.5], [-1.695, -7.569, 5.5], [-1.399, -4.53, 6.372], [-1.399, -11.275, 6.372], [-6.949, -2.342, 6.59], [-6.949, -9.086, 6.59], [-5.829, -4.943, 6.787], [-5.829, -11.687, 6.787], [-5.646, -0.516, 7.315], [-5.646, -7.26, 7.315], [-3.587, -4.119, 7.288], [-3.587, -10.863, 7.288], [-1.885, -0.638, 7.173], [-1.885, -7.382, 7.173], [-7.3, -3.962, 7.171], [-7.3, -10.707, 7.171], [-3.403, -6.41, 7.366], [-3.403, -13.154, 7.366], [-2.314, -2.236, 7.869], [-2.314, -8.981, 7.869], [-0.401, -13.444, 7.966], [-0.401, -6.7, 7.966], [-5.136, -2.64, 8.541], [-5.136, -9.384, 8.541], [-0.275, -3.972, 8.938], [-0.275, -10.716, 8.938], [-5.15, -6.634, 9.483], [-5.15, -13.378, 9.483], [-3.348, -4.417, 9.581], [-3.348, -11.161, 9.581], [-2.224, -0.264, 10.025], [-2.224, -7.008, 10.025], [-1.839, -2.646, 10.274], [-1.839, -9.391, 10.274], [0.0, -6.019, 10.274], [0.0, -12.763, 10.274], [-5.518, -2.646, 10.274], [-5.518, -9.391, 10.274], [-3.678, -6.019, 10.274], [-3.678, -12.763, 10.274], [-6.95, -1.647, 10.574], [-6.949, -8.389, 10.576], [-5.862, -4.229, 11.014], [-5.859, -10.98, 11.001], [-4.053, -2.051, 11.102], [-4.045, -8.797, 11.086], [-1.535, -4.668, 11.676], [-1.548, -11.414, 11.657], [-4.05, -6.021, 12.016], [-4.053, -12.769, 12.016], [-1.403, -1.945, 12.664], [-1.404, -8.703, 12.64], [-6.88, -6.426, 12.779], [-6.876, -13.162, 12.756], [-5.793, -2.215, 13.353], [-5.773, -8.976, 13.285], [-5.591, -4.524, 13.305], [-5.564, -11.278, 13.269], [-3.556, -1.363, 13.238], [-3.549, -8.113, 13.219], [-1.889, -4.687, 13.433], [-1.872, -11.413, 13.417], [-7.31, -1.247, 13.475], [-7.296, -8.027, 13.447], [-3.35, -3.693, 13.802], [-3.338, -10.428, 13.802], [-2.259, -6.308, 14.024], [-2.252, -13.026, 14.007], [-0.448, -4.132, 14.278], [-0.403, -10.866, 14.228], [-0.161, -7.879, 15.149], [-0.213, -1.033, 15.165], [-1.785, -2.46, 17.223], [-5.333, -0.21, 17.169], [-1.768, -6.908, 17.265], [-5.369, -4.723, 17.2], [-1.75, -11.445, 17.264], [-5.37, -9.18, 17.189], [-2.937, -4.668, 18.983], [-6.597, -2.444, 18.79], [-2.909, -9.188, 18.945], [-6.593, -6.958, 18.858], [-2.893, -0.212, 18.948], [-6.546, -11.452, 18.828], [-3.872, -2.461, 21.787], [-0.194, -0.213, 21.787], [-3.872, -6.957, 21.787], [-0.194, -4.709, 21.787], [-3.872, -11.454, 21.787], [-0.194, -9.206, 21.787], [-1.42, -2.461, 23.4], [-5.098, -0.213, 23.4], [-1.42, -6.957, 23.4], [-5.098, -4.709, 23.4], [-1.42, -11.454, 23.4], [-5.098, -9.206, 23.4], [-2.646, -4.709, 25.798], [-6.324, -2.461, 25.798], [-2.646, -9.206, 25.798], [-6.324, -6.957, 25.798], [-2.646, -0.213, 25.798], [-6.324, -11.454, 25.798], [-3.872, -2.461, 27.411], [-0.194, -0.213, 27.411], [-3.872, -6.957, 27.411], [-0.194, -4.709, 27.411], [-3.872, -11.454, 27.411], [-0.194, -9.206, 27.411]]}, "structure_relaxed_by_DFT": {"cell_angstrom": [[-7.357, 0.0, 0.0], [0.0, -13.488, 0.0], [0.0, 0.0, 32.911]], "elements": ["O", "O", "O", "O", "O", "O", "O", "O", "Ca", "Ca", "Ca", "Ca", "Mo", "Mo", "Mo", "Mo", "O", "O", "O", "O", "O", "O", "O", "O", "O", "O", "O", "O", "O", "O", "O", "O", "Ca", "Ca", "Ca", "Ca", "Mo", "Mo", "Mo", "Mo", "O", "O", "O", "O", "O", "O", "O", "O", "O", "O", "O", "O", "O", "O", "O", "O", "Ca", "Ca", "Ca", "Ca", "Mo", "Mo", "Mo", "Mo", "O", "O", "O", "O", "O", "O", "O", "O", "Bi", "Bi", "Bi", "Bi", "Bi", "Bi", "Bi", "Bi", "Bi", "Bi", "Bi", "Bi", "Bi", "Bi", "Bi", "Bi", "Bi", "Bi", "Bi", "Bi", "Bi", "Bi", "Bi", "Bi", "Bi", "Bi", "Bi", "Bi", "Bi", "Bi", "Bi", "Bi", "Bi", "Bi", "Bi", "Bi"], "positions_angstrom": [[-1.695, -0.825, 5.5], [-1.695, -7.569, 5.5], [-1.399, -4.53, 6.372], [-1.399, -11.275, 6.372], [-6.949, -2.342, 6.59], [-6.949, -9.086, 6.59], [-5.829, -4.943, 6.787], [-5.829, -11.687, 6.787], [-5.646, -0.516, 7.315], [-5.646, -7.26, 7.315], [-3.587, -4.119, 7.288], [-3.587, -10.863, 7.288], [-1.885, -0.638, 7.173], [-1.885, -7.382, 7.173], [-7.3, -3.962, 7.171], [-7.3, -10.707, 7.171], [-3.403, -6.41, 7.366], [-3.403, -13.154, 7.366], [-2.314, -2.236, 7.869], [-2.314, -8.981, 7.869], [-0.401, -13.444, 7.966], [-0.401, -6.7, 7.966], [-5.136, -2.64, 8.541], [-5.136, -9.384, 8.541], [-0.275, -3.972, 8.938], [-0.275, -10.716, 8.938], [-5.15, -6.634, 9.483], [-5.15, -13.378, 9.483], [-3.348, -4.417, 9.581], [-3.348, -11.161, 9.581], [-2.224, -0.264, 10.025], [-2.224, -7.008, 10.025], [-1.839, -2.646, 10.274], [-1.839, -9.391, 10.274], [0.0, -6.019, 10.274], [0.0, -12.763, 10.274], [-5.518, -2.646, 10.274], [-5.518, -9.391, 10.274], [-3.678, -6.019, 10.274], [-3.678, -12.763, 10.274], [-6.96, -1.652, 10.543], [-6.96, -8.391, 10.537], [-5.846, -4.241, 10.984], [-5.839, -10.992, 10.971], [-4.056, -2.029, 11.083], [-4.043, -8.771, 11.058], [-1.539, -4.683, 11.61], [-1.554, -11.429, 11.586], [-4.046, -6.018, 12.008], [-4.048, -12.768, 12.008], [-1.436, -1.954, 12.599], [-1.439, -8.708, 12.566], [-6.878, -6.433, 12.694], [-6.874, -13.166, 12.658], [-5.812, -2.248, 13.224], [-5.786, -9.014, 13.126], [-5.605, -4.547, 13.324], [-5.567, -11.31, 13.297], [-3.565, -1.392, 13.288], [-3.557, -8.143, 13.258], [-1.894, -4.705, 13.372], [-1.868, -11.432, 13.352], [-7.315, -1.257, 13.376], [-7.297, -8.051, 13.339], [-3.36, -3.724, 13.743], [-3.339, -10.458, 13.737], [-2.224, -6.332, 13.957], [-2.199, -13.058, 13.925], [-0.465, -4.124, 14.214], [-0.4, -10.852, 14.136], [-0.1, -7.926, 15.037], [-0.165, -1.027, 15.059], [-1.764, -2.471, 17.044], [-5.218, -0.198, 16.93], [-1.747, -6.951, 17.152], [-5.299, -4.779, 16.994], [-1.724, -11.444, 17.126], [-5.267, -9.165, 17.047], [-2.902, -4.68, 18.819], [-6.516, -2.454, 18.53], [-2.86, -9.217, 18.866], [-6.534, -6.957, 18.709], [-2.85, -0.226, 18.797], [-6.479, -11.475, 18.617], [-3.942, -2.453, 21.433], [-0.264, -0.205, 21.433], [-3.942, -6.949, 21.433], [-0.264, -4.701, 21.433], [-3.942, -11.445, 21.433], [-0.264, -9.197, 21.433], [-1.49, -2.453, 23.046], [-5.168, -0.205, 23.046], [-1.49, -6.949, 23.046], [-5.168, -4.701, 23.046], [-1.49, -11.445, 23.046], [-5.168, -9.197, 23.046], [-2.716, -4.701, 25.444], [-6.394, -2.453, 25.444], [-2.716, -9.197, 25.444], [-6.394, -6.949, 25.444], [-2.716, -0.205, 25.444], [-6.394, -11.445, 25.444], [-3.942, -2.453, 27.057], [-0.264, -0.205, 27.057], [-3.942, -6.949, 27.057], [-0.264, -4.701, 27.057], [-3.942, -11.445, 27.057], [-0.264, -9.197, 27.057]]}, "run_times": ["search of a film's placings with PET-MAD (108 atoms): 91 s on 16 vCPUs (AMD EPYC).", "r²SCAN+rVV10 relaxation of a slab, 5 runs (36 to 108 atoms): 32 to 397 s each on 16 vCPUs (AMD EPYC, Intel Xeon).", "r²SCAN+rVV10 levels of a slab (108 atoms): 70 s on 16 vCPUs (AMD EPYC)."]}